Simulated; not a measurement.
{"formula": "CaPdP2O7", "space_group": "Imma", "property": "point defect", "of": {"defect": "interstitial Ca"}, "method": {"name": "r²SCAN supercell at one k-point, searched from several starting structures in PBEsol, corrected for its size, and set against HSE06's band edges", "program": "VASP 6.6.1, with our DFT code for the band edges and the permittivity, and pydefect 0.10.1 for the correction"}, "notes": ["Charges from +2 to 0 were calculated, in a supercell of 110 atoms whose images lie 11.5 Å apart. There, at one mean-value k-point, away from Γ, VASP relaxed six defect structures with PBEsol, and then, with r²SCAN, the best at each charge that the defect held. A relaxation stops, often at its first step in the second functional, once it is predicted to gain under 4 meV more in the first or 8 meV in the second, and that gain is counted. One that runs out of steps may have up to 50 meV left. The size correction (after Kumagai and Oba) uses a static permittivity of 6.6 to 15.7 by axis.", "Only its likeliest places were calculated, so a lower one may have been missed. Only the nearest neighbours are listed, so longer bonds may be left out."], "caution": "Some of these results are doubtful; see the notes after them.", "values": {"stable_charges": null, "transition_levels": null, "formation_energy_with_fermi_level_at_valence_band_top_eV": null, "formation_energy_with_fermi_level_in_mid_gap_eV": null}, "structure": {"cell": {"a": 5.873, "b": 12.963, "c": 7.26}, "sites": [["Ca", "4a", 0, 0, 0], ["Pd", "4c", 0.25, 0.25, 0.25], ["P", "8h", 0, 0.1398, 0.5616], ["O", "4e", 0, 0.25, 0.6632], ["O", "8h", 0, 0.0574, 0.7031], ["O", "16j", 0.2192, 0.1374, 0.4434]], "relaxed_in": "r²SCAN", "starting_structure": "a calculated one from the Materials Cloud three-dimensional crystals database, as copied in the data set Massive Atomic Diversity"}, "ground_state": {"method": "r²SCAN", "program": "our DFT code", "energy_above_hull_meV_per_atom": 0, "magnetic_order": "none"}, "notes_on_the_results": {"notes": ["The band edges are HSE06's, by our DFT code, 2.4 eV apart. Aligned by the mean electrostatic potential, HSE06's valence-band top lies 0.99 eV below r²SCAN's, and its conduction-band bottom 0.66 eV above r²SCAN's, whose gap is 0.72 eV with the supercell's settings. Unless it is said below, a deep level stays put while those edges move, so its depth changes by that edge's shift.", "The defect's levels aren't settled, since at a charge of +2 a run didn't finish or didn't settle.", "The study goes on without counting those runs of the defect, so none of the numbers below is settled. As the Fermi level rises through the gap, the defect's charge goes from +2 to +1, then 0. (+2/+1) lies 0.72 eV above the valence-band top and 1.65 eV below the conduction-band bottom. (+1/0) isn't settled: at a charge of 0, a further electron may well be held like the one before it, but this method can't show by how much. It isn't known whether the defect can turn negative.", "At a charge of +2, it has 5 O at 2.19 to 2.38 Å. At a charge of +1, with one unpaired electron and 79% of the atoms' spin on two Pd, it has 5 O at 2.22 to 2.36 Å.", "Formation energy, not settled: 3.85 eV with the Fermi level in mid-gap (1.94 eV at the valence-band top and 4.79 eV or less at the conduction-band bottom), under the conditions of growth that favour the defect most, with a chemical potential, counted from the element at 0 K, of −7.23 eV for Ca, in equilibrium with elemental Pd and solid Ca₂P₂O₇. Under the conditions that favour it least, it costs 0.67 eV more.", "At a charge of +2 the defect can capture an electron from the conduction-band bottom, which frees 1.65 eV. Its luminescence isn't settled, since its levels aren't, so these numbers are only for information. The atoms then move, by 1.8 amu^½ Å in mass-weighted distance, and give 0.62 eV to phonons, so the emission peaks at 1.03 eV. Of that relaxation, 0.30 eV is the correction for the cell's size, mostly for the ions' polarisation beyond it. The motion and its forces are only those within the cell. By the forces that set off that motion, the phonons' mean energy is 51 meV, and so the Huang–Rhys factor is 12. That makes the band 0.42 eV wide at half its height in the cold, and 0.48 eV at 300 K. The two states' parabolas cross 0.43 eV up, which is the classical barrier to capture without light. Any error in HSE06's gap passes into these energies.", "At a charge of +2 at least one starting structure didn't settle, or rearranged the whole cell, and is left out.", "These further numbers aren't settled. By r²SCAN's own states, at +2, +1 and 0, (+1/0) lies 0.58 eV inside the conduction band. A carrier in a wide orbital is counted from its band edge there, and moves with it from r²SCAN to HSE06. The energy of so spread an electron depends on the cell. At its one k-point, the perfect crystal's lowest empty level lies 0.01 eV above the conduction-band bottom.", "The remaining notes are on the crystal's structure and ground state.", "In our tests on compounds of Rh, Ir, Pd, Pt or Au with oxygen or a halogen, so narrow a gap in r²SCAN was typically 45 to 65% narrower than HSE06's, which may itself be too wide."], "on_the_method": {"known_error": "This sort of defect wasn't checked systematically, but donors' levels deeper than 0.1 eV were 0.4 eV from measured ones on average, and anion vacancies' 0.6 eV; formation energies were 0.5 eV off for Schottky and Frenkel pairs, nearly all in halides, and a like calculation of neutral oxygen vacancies was 0.8 eV off."}}, "run_times": {"this_property": ["Our DFT code, r²SCAN single point (22 atoms, 32 k-points): 9 s on 4 vCPUs (AMD EPYC).", "Our DFT code, HSE06 single point with band energies (22 atoms, 75 k-points, bands at 2 k-points): 2.6 min on 16 vCPUs (AMD EPYC).", "Our DFT code, r²SCAN single point with band energies (22 atoms, 75 k-points, bands at 4 k-points): 14 s on 4 vCPUs (AMD EPYC).", "Our DFT code, r²SCAN DFPT Γ-point phonons, permittivity and Born charges with their ground state (22 atoms, 135 k-points, further k-points of its own for the field's response): 3.1 min on 16 vCPUs (AMD EPYC).", "pydefect, finite-size charge corrections, 7 runs: 2 to 3 s each on 4 vCPUs, summing to 16 s.", "Its runs, timed or not, include those on the perfect crystal, and any on an element, but not those behind its hull of competing phases."]}}